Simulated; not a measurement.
{"material": "amorphous SiO₂/largely crystalline HfO₂ with an oxide layer of 75% Rb and 25% Ge", "family": "dipole layers between amorphous silica and largely crystalline hafnia", "design": {"dopant": "Rb", "codopant": "Ge", "share": 25}, "added_cations_1e14_per_cm2": {"Ge": 1.81, "Rb": 5.44}, "method": "Learned potentials made this structure. NEP89 quenched the two films, and PET-MAD relaxed them, and then, with every mass set to 25 u, melted the middle of the stack at 5000 K, held it at 3200 K for 4.5 ps, cooled it to 1400 K in 9 ps and then to 100 K, and relaxed it. r²SCAN at 500 eV (PAW, Γ point, dipole correction) then relaxed it for up to 12 steps, towards 0.12 eV/Å. Atoms tagged 0 stayed where the potentials put them, and those tagged 2 moved as one body. The undoped stacks' and crystalline oxides' values were calculated beforehand in the DFT code, with the same PAW files. A threshold shift is the vacuum step of a blank, which is the same stack with a layer of HfO₂, less this stack's.", "check_against_measurements": "This method missed its check: for six elements, differences between mean shifts were 0.32 V off, where 0.25 was allowed and predicting no change gives 0.44. That supports a large change's direction, and not its size. The other quantities are unchecked. No measured shift was compared for Ge. No measured shift was compared for Rb.", "limits": "There is no silicon channel, gate metal or fixed charge, and the layer was put at the interface by hand. The potentials have no explicit long-range electrostatics. PET-MAD's energies favour large dipoles more than r²SCAN's do, so it probably exaggerates differences between layers. The slab's free faces can set its gap. The melt's height is fixed by an assumed volume for each oxide, which the added thickness mostly repeats.", "note": "This is one small glass. Its step scatters from glass to glass by 0.6 to 1.2 V, depending on the layer, so only the mean of many is a prediction. A state's shares are as the DFT code divides it among the atoms, and another division would give other shares.", "zero_of_the_shifts": "The blank only adds HfO₂ to HfO₂, which should shift nothing, yet its vacuum step lies 0.26 ± 0.05 V from that of the stack with no layer, for an unknown cause. So the zero of these shifts is unsure by about that much, and those from the blank were mostly more negative than the measured ones.", "threshold_shift_of_all_cells_V": {"mean": -1.638, "standard_error": 0.102, "cells": 123, "mean_from_the_stack_with_no_layer": -1.373}, "r2SCAN": {"vacuum_step_hafnia_less_silica_eV": 0.35, "slab_gap_eV": 3.351, "highest_filled_state_shares": {"O": 0.94, "Si": 0.0, "Hf": 0.06, "Rb": 0.0, "Ge": 0.0}, "lowest_empty_state_shares": {"O": 0.63, "Si": 0.21, "Hf": 0.02, "Rb": 0.13, "Ge": 0.01}, "threshold_shift_V": -1.376, "largest_force_left_eV_per_angstrom": 0.046, "dopants": {"Ge": {"effective_coordination_number": 3.81, "oxygen_bond_angstrom": 1.765, "share_of_its_oxygens_on_Si": 0.0, "share_of_its_oxygens_on_Hf": 0.75}, "Rb": {"effective_coordination_number": 5.04, "oxygen_bond_angstrom": 2.904, "share_of_its_oxygens_on_Si": 0.56, "share_of_its_oxygens_on_Hf": 0.36}}, "Si_O_Si_bridges": 48, "oxygens_on_one_Si": 1, "O_O_bonds": 0}, "structure_from_the_learned_potentials": {"cell_angstrom": [10.5, 10.5, 29.0], "elements": "O Si O Si O O O O O O Si O Si O O O O Si O Si O O O Si O O Si O O O O Si Si Si O O Si O Si O O O O O O O Si Si Si O Si O Si Si O Si O O O O Si O Si Si O O O O O O Si O O Hf O O O O O O O Hf O O Hf O O Hf Hf Hf Hf O O O O O Hf O O O O O Hf O Hf Hf Hf O Hf O Hf Hf O O O Hf O Hf Hf O O O O Hf O O O O O O Hf O O Hf O O Hf O O Hf Hf O O O Rb Rb Rb O Rb Ge Rb O Rb O O O O O Ge", "tags": "100011000101101101011011100110011111000111001110001001111000010000000100112112122211122211122211212112212121122112112112212212222112221121122211111111111111111", "positions_angstrom": [[1.224, 3.009, 10.208], [8.499, 0.38, 6.251], [6.005, 5.307, 7.843], [9.253, 5.872, 6.786], [6.922, 2.114, 11.884], [6.976, 3.732, 9.796], [2.183, 1.842, 8.031], [8.112, 10.235, 7.694], [0.698, 2.908, 6.111], [6.066, 9.047, 9.13], [9.8, 2.844, 6.958], [9.405, 5.593, 10.241], [0.968, 1.827, 9.141], [5.594, 0.103, 7.224], [2.704, 2.872, 12.458], [0.314, 1.702, 12.362], [1.512, 9.627, 7.7], [6.297, 8.324, 10.579], [10.091, 1.973, 8.295], [9.156, 7.108, 9.657], [4.496, 4.355, 9.681], [7.318, 10.379, 5.239], [6.661, 1.026, 9.548], [4.891, 5.453, 10.854], [6.753, 9.821, 11.533], [7.854, 5.862, 5.953], [1.434, 7.113, 5.936], [10.424, 9.536, 12.224], [2.887, 8.288, 9.636], [1.994, 0.681, 5.671], [9.397, 4.352, 7.324], [0.363, 8.038, 11.72], [10.398, 0.448, 11.419], [1.269, 3.008, 11.872], [10.06, 6.787, 12.438], [1.978, 8.035, 12.03], [5.011, 2.874, 6.036], [5.503, 6.865, 5.736], [4.252, 7.87, 5.743], [8.912, 0.727, 10.877], [4.7, 8.54, 11.464], [0.893, 0.486, 10.1], [9.069, 6.907, 8.049], [4.816, 9.271, 5.028], [0.018, 7.922, 10.128], [3.514, 6.151, 11.334], [7.033, 3.712, 11.435], [2.5, 8.381, 8.092], [2.096, 2.129, 6.427], [8.59, 2.023, 6.228], [3.308, 7.765, 11.117], [5.71, 4.23, 5.455], [5.738, 3.947, 8.719], [9.677, 5.294, 11.808], [8.302, 4.424, 12.197], [7.321, 0.745, 11.02], [0.386, 4.338, 12.274], [1.685, 7.072, 7.556], [0.053, 6.23, 5.818], [9.991, 10.393, 5.945], [1.025, 9.971, 6.17], [5.688, 4.508, 11.963], [6.66, 10.376, 8.406], [6.28, 5.552, 6.242], [3.852, 8.416, 7.21], [5.303, 1.534, 5.154], [3.381, 3.003, 6.002], [5.571, 2.79, 7.58], [1.128, 8.597, 5.342], [4.331, 0.083, 16.874], [5.718, 0.02, 5.601], [2.946, 6.941, 5.251], [10.136, 5.357, 18.461], [8.207, 9.261, 18.697], [6.417, 9.273, 22.153], [4.701, 2.74, 20.103], [8.228, 7.909, 20.18], [6.414, 4.026, 22.154], [4.954, 4.79, 16.496], [8.167, 3.7, 23.965], [8.166, 8.952, 23.966], [4.664, 5.141, 22.448], [2.998, 8.068, 18.038], [1.242, 0.256, 20.183], [9.946, 1.373, 19.745], [9.915, 9.274, 22.149], [1.173, 1.258, 23.912], [8.165, 10.389, 22.439], [1.228, 4.053, 18.836], [2.893, 1.486, 19.924], [6.339, 6.225, 16.649], [9.918, 1.3, 21.958], [4.667, 1.258, 23.912], [2.913, 4.028, 22.155], [0.232, 6.44, 15.625], [4.559, 0.191, 20.183], [4.667, 10.388, 22.44], [5.042, 7.708, 16.202], [1.164, 3.698, 23.972], [1.215, 5.404, 20.377], [6.452, 5.146, 18.513], [6.416, 6.551, 21.963], [2.915, 7.804, 23.544], [8.243, 5.349, 20.296], [2.915, 2.551, 23.54], [4.529, 4.101, 18.501], [9.916, 2.554, 23.54], [9.625, 0.073, 18.249], [10.025, 6.836, 19.865], [1.161, 8.951, 23.966], [1.166, 5.139, 22.447], [8.442, 4.206, 18.622], [8.247, 5.048, 16.706], [2.918, 1.304, 21.952], [8.109, 0.1, 20.325], [2.883, 6.911, 19.743], [4.661, 3.698, 23.968], [6.409, 6.673, 19.924], [4.767, 8.802, 17.865], [9.919, 4.023, 22.153], [8.159, 1.261, 23.91], [1.128, 7.9, 19.894], [1.172, 6.511, 23.916], [1.164, 10.39, 22.439], [9.388, 7.746, 17.818], [2.92, 6.554, 21.96], [2.914, 9.279, 22.158], [9.915, 6.55, 21.963], [8.168, 6.51, 23.918], [5.848, 2.411, 17.907], [6.264, 1.434, 19.842], [6.414, 1.301, 21.954], [4.667, 8.948, 23.966], [6.417, 7.802, 23.544], [1.161, 2.71, 20.261], [6.657, 1.215, 15.379], [9.916, 7.806, 23.542], [4.652, 5.409, 20.258], [4.78, 7.905, 19.812], [6.414, 2.553, 23.538], [8.168, 5.14, 22.445], [4.666, 6.508, 23.922], [2.842, 2.76, 18.27], [8.002, 2.562, 19.721], [9.053, 2.756, 14.957], [2.78, 6.302, 15.383], [4.625, 3.006, 14.278], [10.063, 2.871, 18.239], [6.454, 9.168, 14.221], [5.828, 1.008, 16.836], [3.873, 0.973, 10.65], [2.844, 5.335, 18.372], [1.065, 9.383, 16.863], [6.554, 10.429, 18.172], [6.666, 7.735, 18.121], [7.782, 7.181, 15.508], [5.878, 6.657, 10.422], [7.952, 7.897, 10.398], [9.243, 6.606, 16.363]]}, "structure_after_r2SCAN": {"cell_angstrom": [10.5, 10.5, 29.0], "elements": "O Si O Si O O O O O O Si O Si O O O O Si O Si O O O Si O O Si O O O O Si Si Si O O Si O Si O O O O O O O Si Si Si O Si O Si Si O Si O O O O Si O Si Si O O O O O O Si O O Hf O O O O O O O Hf O O Hf O O Hf Hf Hf Hf O O O O O Hf O O O O O Hf O Hf Hf Hf O Hf O Hf Hf O O O Hf O Hf Hf O O O O Hf O O O O O O Hf O O Hf O O Hf O O Hf Hf O O O Rb Rb Rb O Rb Ge Rb O Rb O O O O O Ge", "tags": "100011000101101101011011100110011111000111001110001001111000010000000100112112122211122211122211212112212121122112112112212212222112221121122211111111111111111", "positions_angstrom": [[1.205, 3.018, 10.194], [8.499, 0.38, 6.251], [6.005, 5.307, 7.843], [9.253, 5.872, 6.786], [6.917, 2.108, 11.874], [6.971, 3.725, 9.791], [2.183, 1.842, 8.031], [8.112, 10.235, 7.694], [0.698, 2.908, 6.111], [6.078, 9.037, 9.112], [9.8, 2.844, 6.958], [9.419, 5.587, 10.23], [0.968, 1.83, 9.141], [5.594, 0.103, 7.224], [2.72, 2.903, 12.414], [0.346, 1.699, 12.351], [1.512, 9.627, 7.7], [6.302, 8.325, 10.57], [10.091, 1.973, 8.295], [9.163, 7.102, 9.658], [4.494, 4.37, 9.668], [7.318, 10.379, 5.239], [6.668, 1.022, 9.546], [4.894, 5.453, 10.857], [6.769, 9.81, 11.517], [7.854, 5.862, 5.953], [1.434, 7.113, 5.936], [10.425, 9.537, 12.193], [2.892, 8.279, 9.626], [1.994, 0.681, 5.671], [9.397, 4.352, 7.324], [0.364, 8.038, 11.703], [10.406, 0.458, 11.41], [1.272, 3.022, 11.858], [10.05, 6.795, 12.409], [1.977, 8.05, 12.007], [5.011, 2.874, 6.036], [5.503, 6.865, 5.736], [4.252, 7.87, 5.743], [8.918, 0.745, 10.882], [4.702, 8.55, 11.433], [0.896, 0.487, 10.089], [9.069, 6.907, 8.049], [4.816, 9.271, 5.028], [0.025, 7.92, 10.108], [3.521, 6.157, 11.329], [7.029, 3.704, 11.433], [2.5, 8.381, 8.092], [2.096, 2.129, 6.427], [8.59, 2.023, 6.228], [3.312, 7.767, 11.111], [5.71, 4.23, 5.455], [5.738, 3.947, 8.719], [9.673, 5.295, 11.803], [8.296, 4.427, 12.172], [7.327, 0.741, 11.021], [0.385, 4.341, 12.252], [1.685, 7.072, 7.556], [0.053, 6.23, 5.818], [9.991, 10.393, 5.945], [1.025, 9.971, 6.17], [5.685, 4.499, 11.953], [6.66, 10.376, 8.406], [6.28, 5.552, 6.242], [3.852, 8.416, 7.21], [5.303, 1.534, 5.154], [3.381, 3.003, 6.002], [5.571, 2.79, 7.58], [1.128, 8.597, 5.342], [4.288, 0.01, 16.842], [5.718, 0.02, 5.601], [2.946, 6.941, 5.251], [10.111, 5.276, 18.406], [8.18, 9.184, 18.651], [6.402, 9.199, 22.109], [4.696, 2.664, 20.059], [8.21, 7.834, 20.132], [6.4, 3.952, 22.111], [4.929, 4.716, 16.461], [8.153, 3.626, 23.922], [8.152, 8.877, 23.922], [4.65, 5.066, 22.404], [2.962, 7.985, 18.0], [1.229, 0.179, 20.131], [9.926, 1.289, 19.696], [9.901, 9.2, 22.106], [1.159, 1.184, 23.869], [8.151, 10.315, 22.396], [1.204, 3.968, 18.801], [2.873, 1.399, 19.883], [6.302, 6.163, 16.612], [9.904, 1.226, 21.915], [4.653, 1.184, 23.868], [2.898, 3.953, 22.111], [0.131, 6.365, 15.469], [4.549, 0.112, 20.116], [4.652, 10.314, 22.397], [4.994, 7.639, 16.174], [1.149, 3.624, 23.929], [1.195, 5.333, 20.329], [6.432, 5.09, 18.471], [6.401, 6.476, 21.92], [2.901, 7.73, 23.501], [8.228, 5.272, 20.25], [2.9, 2.477, 23.496], [4.509, 4.028, 18.478], [9.902, 2.48, 23.497], [9.61, -0.017, 18.205], [9.998, 6.75, 19.827], [1.147, 8.877, 23.923], [1.151, 5.064, 22.404], [8.41, 4.136, 18.584], [8.213, 4.968, 16.654], [2.904, 1.23, 21.909], [8.093, 0.026, 20.272], [2.842, 6.83, 19.714], [4.647, 3.624, 23.925], [6.383, 6.609, 19.888], [4.722, 8.729, 17.846], [9.904, 3.949, 22.11], [8.144, 1.187, 23.866], [1.088, 7.824, 19.834], [1.157, 6.436, 23.873], [1.15, 10.316, 22.396], [9.333, 7.66, 17.726], [2.906, 6.48, 21.917], [2.9, 9.204, 22.114], [9.901, 6.476, 21.919], [8.153, 6.436, 23.875], [5.842, 2.348, 17.85], [6.254, 1.36, 19.805], [6.399, 1.226, 21.91], [4.652, 8.874, 23.922], [6.402, 7.728, 23.501], [1.139, 2.631, 20.218], [6.583, 1.12, 15.315], [9.902, 7.732, 23.498], [4.634, 5.33, 20.216], [4.744, 7.823, 19.775], [6.399, 2.479, 23.494], [8.153, 5.066, 22.402], [4.651, 6.433, 23.879], [2.827, 2.683, 18.23], [7.984, 2.489, 19.67], [9.016, 2.685, 15.079], [2.707, 6.201, 15.577], [4.592, 2.972, 14.335], [10.04, 2.784, 18.185], [6.312, 9.066, 14.199], [5.791, 0.932, 16.801], [3.886, 0.975, 10.731], [2.818, 5.257, 18.334], [1.031, 9.29, 16.832], [6.544, 10.364, 18.112], [6.626, 7.68, 18.082], [7.713, 7.09, 15.422], [5.889, 6.654, 10.438], [7.955, 7.889, 10.386], [9.182, 6.53, 16.285]]}, "run_times": ["melt and quench of 2 cells with the learned potential PET-MAD, 64 runs (159 atoms): 2,054 to 6,371 s each on 4 vCPUs (AMD EPYC, Intel Xeon).", "r²SCAN relaxation, 125 runs (159 atoms): 105 to 773 s each on 16 vCPUs (AMD EPYC, Intel Xeon).", "HSE06 single point, 4 runs (159 atoms): 440 to 1,208 s each on 16 vCPUs (AMD EPYC, Intel Xeon)."]}